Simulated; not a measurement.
{"step": "SiCl3OC(CH3)(CHC(CH3)(O))* → SiCl2OC(CH3)(CHC(CH3)(O))* + Cl*", "face": "PtSi(011)", "about": "Part of a network of reactions for the thermal atomic layer deposition of PtSi on itself. The slab was cut from the crystal at rev-vdW-DF2's lattice (a = 5.657, b = 3.626, c = 5.967 Å), and is 8.2 Å thick, with its lowest 50% of atoms held and Si outermost. In rev-vdW-DF2 it had the lowest surface energy of 37 endings of 9 low-index faces that aren't polar, each in its smallest cell, at chemical potentials midway between those of the film's equilibria with its two neighbouring solids. In rev-vdW-DF2's tests of this slab with Cl, CO and an adatom, a finer k-mesh than the energies' moved an energy of adsorption by up to 0.02 eV (1.4%), and more held layers by 0.11 eV (9.7%), where the percentages are of those energies' mean size.", "method": "Plane-wave PAW DFT in our DFT code. rev-vdW-DF2 made the structures and vibrations, from starts that learned potentials proposed, and r²SCAN+rVV10, optB88-vdW and RPBE are single points on those structures. optB88-vdW is close kin to rev-vdW-DF2, so their agreement shows little, and RPBE has no dispersion, so it binds large fragments too weakly. A star marks what is adsorbed. Each fragment is alone in its cell on a clean face, where a film that grows is crowded and rough. Energies are electronic, with no zero-point energy unless they say so. The slab is Pt48Si48, with its lowest 48 atoms held, in a cell of 1.58 nm² by 27.5 Å, with a dipole correction. Its k-mesh is 2×2 shifted for structures and 2×2 shifted for energies, which are extrapolated from a Gaussian smearing of 0.2 eV. Each energy had a search for lower electronic states. rev-vdW-DF2's also tested for a magnet, and the other methods have spin only where it found one. Wavenumbers are with the slab held still, so by the reduced mass the stretch of a bond to one of its atoms is too low, by up to about half where that atom is much the lighter. Reactants and products are each at their lowest found, and apart, from runs that aren't among those timed here. For a metal complex that any cycle doses, a whole silane, H2, O2, O3 and N2O, that is only among the forms in which it lands from the gas. Free molecules and solids were relaxed in rev-vdW-DF2 too, in cells and meshes of their own, and each method has one cutoff for them and the slab. Atoms count as bonded within 1.22 times the sum of their covalent radii plus 0.1 Å, and hollows of different stacking aren't told apart.", "search": "The learned potential PET-MAD began 18 scans and 40 guesses with the bonds half made, and refined the lowest, which it also tried at 24 other places. Another learned potential climbed from 32 copies of the lowest tops. DFT tried 4 of the lowest paths, and a lower one may exist. Moves between sites and conformers are taken to be faster than the step. One calculator jumped between all these structures, which is the likely cause of any warning on its trajectory's energy.", "known_errors": ["Against 15 barriers of small molecules on Ru, Rh, Ir and NiAl, derived from measurements (three are those of functionals that match molecular beams, one of them RPBE), the mean absolute error was 0.41 eV (46% of the mean size) in rev-vdW-DF2, 0.50 (55%) in r²SCAN+rVV10, 0.35 (39%) in optB88-vdW and 0.16 (18%) in RPBE. On average rev-vdW-DF2 put the 7 from the gas 0.56 eV (77%) too low, the 5 splittings on the surface 0.29 eV (31%) too low and the 3 recombinations 0.28 eV (22%) too high. In rev-vdW-DF2, 29 differences between them of over 0.2 eV (0.87 on average) were 58% off, and 86% had the right sign. So rev-vdW-DF2 missed our pass mark (0.2 eV and 25%, with differences under 50% off and 85% right in sign). RPBE met it. Trends between faces are barely tested. No measured case had a halogen, a precursor or a large ligand, or was on Mo or a silicide.", "A random 162 steps were searched again on PET-MAD alone, about three times as hard and from another seed. In rev-vdW-DF2 its top was over 0.1 eV lower (about 14% of a typical barrier) in 24, and that much higher in 11. Only 10 of the lower ones were converged saddles that lead to the products, and those were at most 0.5 eV lower.", "As a test of the program alone, VASP made r²SCAN+rVV10 single points on the same structures for 1099 steps of smaller fragments without spin. Its barriers differed from our DFT code's by a mean 0.004 eV (0.6% of their mean size), and by at most 0.03."], "outcome": "The top is a saddle that was converged on DFT's forces, with a negative curvature along its mode. DFT relaxations from its two sides gave the structures before and after it. Those could stop at 0.05 eV/Å, so either may be a shelf and no true minimum.", "top_above_the_reactants_eV": {"rev-vdW-DF2": 0.88, "r²SCAN+rVV10": 0.96, "optB88-vdW": 0.9, "RPBE": 1.18, "range": "0.30 eV, 31% of their mean size (0.08 eV without RPBE)"}, "top_above_the_free_molecule_eV": {"rev-vdW-DF2": -1.64, "r²SCAN+rVV10": -2.0, "optB88-vdW": -1.8, "RPBE": 0.07, "range": "2.07 eV, 150% of their mean size (0.36 eV without RPBE)", "signs": "differ, but only by RPBE's"}, "reaction_energy_eV": {"rev-vdW-DF2": -1.25, "r²SCAN+rVV10": -1.47, "optB88-vdW": -1.21, "RPBE": -1.13, "range": "0.34 eV, 27% of their mean size (0.26 eV without RPBE)", "signs": "agree"}, "rates": {"about": "By transition-state theory, at kT/h over the highest in free energy of the top and the two sides, with no tunnelling, diffusion or count of equivalent paths. Where two fragments meet, a constant is per site, and is to be multiplied by both coverages. The adsorbate's atoms vibrate harmonically on a rigid slab, with imaginary modes and those under 50 cm⁻¹ raised to that, which understates the entropy of what is loosely bound.", "°C": [200, 300, 400], "forward": {"rev-vdW-DF2_zero_point_change_to_the_top_eV": -0.04, "rev-vdW-DF2_prefactor_over_the_top_at_300_°C_per_s": "1.7e+12", "log10_rate_constant_per_s": {"rev-vdW-DF2": [3.2, 4.8, 5.9], "r²SCAN+rVV10": [2.4, 4.1, 5.4], "optB88-vdW": [3.0, 4.7, 5.8], "RPBE": [0.1, 2.2, 3.7], "range": [3.1, 2.6, 2.2], "range_without_RPBE": [0.8, 0.7, 0.5]}}, "backward": {"rev-vdW-DF2_zero_point_change_to_the_top_eV": -0.02, "rev-vdW-DF2_prefactor_over_the_top_at_300_°C_per_s": "2.6e+12", "log10_rate_constant_per_s": {"rev-vdW-DF2": [-10.2, -6.2, -3.4], "r²SCAN+rVV10": [-13.2, -8.8, -5.6], "optB88-vdW": [-9.9, -5.9, -3.2], "RPBE": [-11.9, -7.7, -4.7], "range": [3.3, 2.9, 2.4], "range_without_RPBE": [3.3, 2.9, 2.4]}}, "from_the_gas": {"about": "Of an ideal gas that is trapped at every collision, and then either leaves or takes this step, on 15 sites a nm².", "collisions_per_site_and_s_at_10_Pa": [5300.0, 4800.0, 4400.0], "log10_chance_per_collision": {"rev-vdW-DF2": [0.0, 0.0, 0.0], "r²SCAN+rVV10": [0.0, 0.0, 0.0], "optB88-vdW": [0.0, 0.0, 0.0], "RPBE": [-7.9, -7.7, -7.5], "range": [7.9, 7.7, 7.5], "range_without_RPBE": [0.0, 0.0, 0.0]}}}, "in_rev-vdW-DF2": {"apart": {"SiCl3OC(CH3)(CHC(CH3)(O))*": "O to 1 Si; C to 1 Si", "SiCl2OC(CH3)(CHC(CH3)(O))*": "O to 1 Si; C to 1 Si; Si to 1 Si", "Cl*": "Cl to 1 Si"}, "along_the_path": {"before": {"eV_against_the_top_on_the_structures_mesh": -0.88, "parting_Si15–Cl17_Å": 2.05, "bonded": "O to 1 Si; C to 1 Si"}, "top": {"eV_against_the_top_on_the_structures_mesh": 0.0, "parting_Si15–Cl17_Å": 2.21, "bonded": "O to 1 Si; C to 1 Si; Si to 1 Si"}, "after": {"eV_against_the_top_on_the_structures_mesh": -2.18, "parting_Si15–Cl17_Å": 5.87, "bonded": "O to 1 Si; C to 1 Si; Si to 1 Si; Cl to 1 Si"}}, "at_the_top": {"bonds_to_the_slab_Å": {"O6–Si(s)": [1.67], "C9–Si(s)": [1.96], "Si15–Si(s)": [2.56]}, "own_bonds_Å": {"C1–C5": 1.49, "C5–O6": 1.4, "C5–C7": 1.35, "C7–C9": 1.51, "C9–C10": 1.53, "C9–O14": 1.43, "O14–Si15": 1.65, "Si15–Cl16": 2.1, "Si15–Cl17": 2.21, "Si15–Cl18": 2.18}, "bader_charge_e": -1.62, "bader_charges_e": {"C1": 0.04, "C5": 0.46, "O6": -1.36, "C7": -0.04, "C9": -0.05, "C10": 0.03, "O14": -1.35, "Si15": 2.55, "Cl16": -0.72, "Cl17": -0.7, "Cl18": -0.69}, "work_function_eV": {"clean": 5.07, "with_it": 5.56}, "largest_move_of_a_slab_atom_Å": 0.11, "wavenumbers_cm-1": "62i 24 48 63 83 86 101 127 135 149 183 187 202 223 231 235 248 264 288 334 363 402 428 458 492 516 572 628 702 790 857 917 996 1015 1020 1034 1070 1135 1147 1296 1351 1362 1412 1418 1421 1435 1590 2917 2942 2978 3013 3033 3041 3087", "structure_Å": "C1 0.00 0.00 2.65; H2 -0.94 -0.35 3.10; H3 0.57 0.57 3.40; H4 -0.24 0.70 1.83; C5 0.82 -1.13 2.14; O6 2.03 -0.70 1.59; C7 0.45 -2.43 2.24; H8 -0.54 -2.58 2.67; C9 1.15 -3.72 1.87; C10 2.57 -3.82 2.41; H11 3.04 -4.77 2.08; H12 2.54 -3.81 3.51; H13 3.19 -2.98 2.06; O14 0.44 -4.86 2.35; Si15 -1.01 -5.61 2.50; Cl16 -1.48 -5.51 4.55; Cl17 -2.62 -4.17 2.03; Cl18 -0.40 -7.70 2.63; Si(s) 2.31 -0.52 -0.04; Si(s) 1.12 -3.79 -0.09; Si(s) -1.33 -6.35 0.07"}}, "notes": ["SiCl3OC(CH3)(CHC(CH3)(O))* is taken as it lands from the gas, with no full bond from its Si to the slab. A form with one may be much lower, and may be the one in which it lands on another face."], "run_times": ["a search for a fragment's poses with the learned potential PET-MAD (114 atoms): 1,361 s on 16 vCPUs (Intel Xeon).", "a search for a step's saddles with the learned potential PET-MAD (114 atoms): 1,266 s on 16 vCPUs (Intel Xeon).", "rev-vdW-DF2 search for a saddle and its ends in our DFT code, with the learned potential PET-MAD choosing the steps, 2 runs (114 atoms): 2,599 to 2,897 s each on 16 vCPUs (AMD EPYC, Intel Xeon).", "rev-vdW-DF2 relaxation of a slab in our DFT code (96 atoms): 43 s on 16 vCPUs (AMD EPYC).", "rev-vdW-DF2 single point on a slab in our DFT code, with a search for lower electronic states, 3 runs (96 to 114 atoms): 36 to 480 s each on 16 vCPUs (AMD EPYC, Intel Xeon).", "r²SCAN+rVV10 single point on a slab in our DFT code, with a search for lower electronic states, 2 runs (96 to 114 atoms): 139 to 822 s each on 16 vCPUs (AMD EPYC, Intel Xeon).", "optB88-vdW single point on a slab in our DFT code, with a search for lower electronic states, 2 runs (96 to 114 atoms): 39 to 49 s each on 16 vCPUs (AMD EPYC).", "RPBE single point on a slab in our DFT code, with a search for lower electronic states, 2 runs (96 to 114 atoms): 25 to 62 s each on 16 vCPUs (AMD EPYC, Intel Xeon).", "searches for saddles and their ends with a learned potential, and not DFT (114 atoms): 25 s on one shared H100.", "rev-vdW-DF2 force constants of an adsorbate by finite differences in our DFT code, 3 runs (114 atoms): 864 to 1,512 s each on 16 vCPUs (AMD EPYC)."]}